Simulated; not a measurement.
{"formula": "Al2O3", "crystal": "Al2O3", "space_group": "R-3c", "property": "how much a point defect lowers the lattice thermal conductivity", "of": {"defect": "Fe between the atoms", "charge": 3, "unpaired_electrons": 1, "masses_amu": {"Fe": 55.8}, "1e20_per_cm3_as_percent_of_the_atoms": 0.085}, "series": ["Defects between the atoms in Al2O3, at a charge of +3, as scatterers of heat", "Fe between the atoms in Al2O3, at each charge, as a scatterer of heat", "Fe between the atoms in different crystals, at a charge of +3, as a scatterer of heat"], "method": {"programs": "VASP 6.6.1 for the forces, phono3py 4.13 for three-phonon scattering and the Boltzmann equation, FourPhonon 1.3 for four-phonon scattering, and our own scripts for the sum over the three lowest branches, isotope scattering (by Tamura's formula), relaxations, force constants and T-matrix", "steps": ["The defect's spin and starting structure were taken from a separate search of ours in VASP, among several structures. By that search's energies in r²SCAN, set against HSE06's band edges, this is its stable charge for Fermi levels from 0.57 to 2.09 eV above the valence-band top, in a gap of 8.11 eV.", "It was relaxed in r²SCAN in supercells of 80 and 160 sites, and from r²SCAN's structure in HSE06 and in PBEsol in 80, each at that method's own lattice constants, in a uniform background charge, with its spin held. Its distances and stretching constants are given for the large supercell in r²SCAN, and for the small one in the other two. ", "In each of those, force constants were calculated for the guest and its first neighbours, and for any far-moved or spin-bearing atoms and their neighbours, by moves of ±0.02 Å, with symmetry used for equivalent atoms. In r²SCAN's small supercell that was done for the nearest 15 atoms, out to about the second neighbours, and every method takes the outer ones' part from there. In r²SCAN's large supercell it was also done for 12 atoms at the ends of the bonds beyond those that the strain weakens most, and every method takes their part from there. HSE06 and PBEsol take the change from the small supercell to the large one from r²SCAN. Further out, to about 8 Å, the change in the force constants comes from the defect's strain and the pure crystal's third-order constants.", "Each phonon's rate of scattering is the T-matrix's, which holds to all orders for one defect in an endless crystal (after Mingo and others, 2010). It's averaged over the defect's orientations, multiplied by the concentration, and added to the phonon's other rates. A rate that is given for a frequency is a weighted mean over the phonons within about 12% of it, each scaled to it as the fourth power (or within about 20% and as the square, for the pure crystal's). So near a sharp resonance it can be far from the rate at that very frequency. Mass and bonds interfere, so their separate parts don't add up to the whole. A resonance here is a frequency at which one scattering channel's phase shift rises through an odd multiple of π/2, where that channel scatters as strongly as it can. It may be sharp or very broad, and is counted only if the shift goes on by at least 0.1π before it falls back. The shifts are found with the crystal's spectrum smoothed over about 0.2% of its highest frequency, so a resonance that needs a sharper feature of that spectrum, such as a flat band's edge, isn't counted. In 200 tests on coarser grids of frequencies and wavevectors, 96% gave the same result within 3%. In the others the lowest resonance moved by up to 60%, or was found on only one grid.", "The pure crystal was relaxed in each method, at 0 K and with no thermal expansion. HSE06's was relaxed in r²SCAN with the hybrid's change in the forces and stress added, as found in a supercell of 80 atoms.", "Its harmonic force constants come from moving each atom by ±0.02 Å, in r²SCAN in a supercell of 160 atoms. HSE06's and PBEsol's are those, plus the method's own difference from r²SCAN in 80 atoms. Each supercell has one k-point, away from Γ, and a cutoff of 420 eV. The dipoles' long-range part has VASP's Born charges in PBEsol, and the electronic permittivity in r²SCAN from our DFT code. It's multiplied by 1.01 in HSE06 and 0.92 in PBEsol, as fitted to their distant force constants.", "Its third- and fourth-order constants were fitted to the forces in small, randomly shaken supercells, in r²SCAN and in PBEsol. HSE06 has no fit of its own. It takes r²SCAN's, with the third order multiplied by 0.99, the ratio of the two methods' cubic forces in one shaken supercell.", "The conductivity is the lattice's alone, with three-phonon, four-phonon and natural isotope scattering, and is a mean over directions unless one is named. Relaxation times were summed over a mesh of 2,535 wavevectors, except in the three lowest branches, which our own script summed over 6,000 distinct ones that crowd towards Γ. There the three- and four-phonon rates are interpolated, with the three-phonon ones near Γ calculated on meshes two and four times as fine. For longer waves than were calculated, both are taken to fall as the square of the frequency. What the full solution of the Boltzmann equation adds to the relaxation times' result was taken from a mesh of 441 wavevectors, and the tunnelling between branches was added."], "known_error": "This method missed our pass mark against measurements at 300 K. For 11 impurities that give few free carriers, r²SCAN's added thermal resistivity is typically off by a factor of 1.6, either way, where the mark was 1.5. The worst three are off by 2.5 to 3, and the conductivity itself typically by 22%. Of 21 pairs of their samples that differ clearly, 15 are in the right order. A twelfth impurity gave no result. No oxide or interstitial is in that check. It's much worse for dopants that give free carriers. For five in Si, 3C-SiC and GaN, the measured added resistivity is typically four times r²SCAN's, and can be far more, probably because the carriers' own scattering is left out. So these values aren't those of a crystal with that many free carriers. The change in the force constants is cut off beyond the nearest atoms, in every method alike. Against r²SCAN's own forces for a frozen sound wave, on ten dopants, that put the bonds' part of the scattering off by about 10% in the middle of the acoustic band, and by a typical factor of 1.5 (2.7 at worst) at the lowest frequencies tested, either way. Against published calculations of 12 defects, r²SCAN's added resistivity is within 40% for nine. For three shallow dopants it's about two to four times smaller than theirs, which we haven't explained."}, "results": {"r²SCAN": {"mean_conductivity_at_300_K_without_free_carriers_W_per_m_K": {"pure": 38.8, "1e17 per cm³": 38.8, "1e18 per cm³": 38.6, "1e19 per cm³": 37.0, "1e20 per cm³": 28.0, "1e21 per cm³": 13.4}, "defects_per_cm3_that_lower_it_by": {"a tenth": 2.4e+19, "half": 3.6e+20}, "with_1e20_defects_per_cm3": {"fall_at_300_K_percent": 28, "added_thermal_resistivity_at_300_K_m_K_per_kW": 10, "conductivity_at_300_K_with_part_of_the_scattering_W_per_m_K": {"the change of the bonds alone, as if the guest had no mass": 29.3}, "other_conductivities_W_per_m_K": {"across c, at 300 K": {"pure": 38.9, "with_defects": 28.2}, "along c, at 300 K": {"pure": 38.7, "with_defects": 27.5}, "at 200 K": {"pure": 76.0, "with_defects": 45.6}, "at 400 K": {"pure": 26.5, "with_defects": 20.9}, "at 600 K": {"pure": 16.7, "with_defects": 14.4}, "with boundaries that limit free paths to 20 nm, at 300 K": {"pure": 13.3, "with_defects": 10.0}, "with boundaries that limit free paths to 100 nm, at 300 K": {"pure": 22.5, "with_defects": 15.5}, "with boundaries that limit free paths to 1000 nm, at 300 K": {"pure": 32.2, "with_defects": 22.1}}, "below_which_half_of_the_heat_is_carried_by_relaxation_times_at_300_K": {"frequency_THz": {"pure": 5.1}, "free_path_nm": {"pure": 53}}, "mean_scattering_rates_of_phonons_at_300_K_per_ns": {"2 THz": {"by_the_defects": 2.6, "by_their_bonds_alone": 2.3, "in_the_pure_crystal": 33}, "3 THz": {"by_the_defects": 14, "by_their_bonds_alone": 12, "in_the_pure_crystal": 75}, "4 THz": {"by_the_defects": 47, "by_their_bonds_alone": 37, "in_the_pure_crystal": 130}, "6 THz": {"by_the_defects": 290, "by_their_bonds_alone": 200, "in_the_pure_crystal": 260}, "8 THz": {"by_the_defects": 240, "by_their_bonds_alone": 220, "in_the_pure_crystal": 360}, "12 THz": {"by_the_defects": 250, "by_their_bonds_alone": 240, "in_the_pure_crystal": 350}}}, "lowest_resonance": {"frequency_THz": 6.2}, "the_guest's_neighbours": [{"to": "4 O", "distance_Å": 1.89, "stretching_constant_eV_per_Å2": 11.5}, {"to": "2 O", "distance_Å": 1.9, "stretching_constant_eV_per_Å2": 11.6}, {"to": "2 Al", "distance_Å": 2.26, "stretching_constant_eV_per_Å2": 10.1}], "principal_stiffnesses_against_moving_that_atom_alone_eV_per_Å2": {"Fe": [37.2, 38.8, 46.0]}}, "HSE06": {"mean_conductivity_at_300_K_without_free_carriers_W_per_m_K": {"pure": 36.7, "1e17 per cm³": 36.7, "1e18 per cm³": 36.5, "1e19 per cm³": 35.0, "1e20 per cm³": 26.5, "1e21 per cm³": 12.6}, "defects_per_cm3_that_lower_it_by": {"a tenth": 2.4e+19, "half": 3.6e+20}, "with_1e20_defects_per_cm3": {"fall_at_300_K_percent": 28, "added_thermal_resistivity_at_300_K_m_K_per_kW": 11, "conductivity_at_300_K_with_part_of_the_scattering_W_per_m_K": {"the change of the bonds alone, as if the guest had no mass": 27.6}, "other_conductivities_W_per_m_K": {"across c, at 300 K": {"pure": 36.7, "with_defects": 26.7}, "along c, at 300 K": {"pure": 36.6, "with_defects": 26.1}, "at 200 K": {"pure": 71.3, "with_defects": 42.7}, "at 400 K": {"pure": 25.2, "with_defects": 19.9}, "at 600 K": {"pure": 15.9, "with_defects": 13.8}, "with boundaries that limit free paths to 20 nm, at 300 K": {"pure": 12.9, "with_defects": 9.72}, "with boundaries that limit free paths to 100 nm, at 300 K": {"pure": 21.5, "with_defects": 14.9}, "with boundaries that limit free paths to 1000 nm, at 300 K": {"pure": 30.5, "with_defects": 21.0}}, "below_which_half_of_the_heat_is_carried_by_relaxation_times_at_300_K": {"frequency_THz": {"pure": 5.1}, "free_path_nm": {"pure": 51}}, "mean_scattering_rates_of_phonons_at_300_K_per_ns": {"2 THz": {"by_the_defects": 3.1, "by_their_bonds_alone": 2.7, "in_the_pure_crystal": 35}, "3 THz": {"by_the_defects": 16, "by_their_bonds_alone": 14, "in_the_pure_crystal": 80}, "4 THz": {"by_the_defects": 56, "by_their_bonds_alone": 46, "in_the_pure_crystal": 140}, "6 THz": {"by_the_defects": 310, "by_their_bonds_alone": 230, "in_the_pure_crystal": 280}, "8 THz": {"by_the_defects": 230, "by_their_bonds_alone": 220, "in_the_pure_crystal": 380}, "12 THz": {"by_the_defects": 250, "by_their_bonds_alone": 250, "in_the_pure_crystal": 380}}}, "lowest_resonance": {"frequency_THz": 6.2}, "the_guest's_neighbours": [{"to": "6 O", "distance_Å": 1.89, "stretching_constant_eV_per_Å2": 11.5}, {"to": "2 Al", "distance_Å": 2.27, "stretching_constant_eV_per_Å2": 10.4}], "principal_stiffnesses_against_moving_that_atom_alone_eV_per_Å2": {"Fe": [38.5, 40.4, 48.3]}}, "PBEsol": {"mean_conductivity_at_300_K_without_free_carriers_W_per_m_K": {"pure": 35.9, "1e17 per cm³": 35.9, "1e18 per cm³": 35.7, "1e19 per cm³": 34.3, "1e20 per cm³": 25.8, "1e21 per cm³": 12.3}, "defects_per_cm3_that_lower_it_by": {"a tenth": 2.4e+19, "half": 3.5e+20}, "with_1e20_defects_per_cm3": {"fall_at_300_K_percent": 28, "added_thermal_resistivity_at_300_K_m_K_per_kW": 11, "conductivity_at_300_K_with_part_of_the_scattering_W_per_m_K": {"the change of the bonds alone, as if the guest had no mass": 27.1}, "other_conductivities_W_per_m_K": {"across c, at 300 K": {"pure": 36.1, "with_defects": 26.2}, "along c, at 300 K": {"pure": 35.5, "with_defects": 25.2}, "at 200 K": {"pure": 69.5, "with_defects": 41.6}, "at 400 K": {"pure": 24.7, "with_defects": 19.5}, "at 600 K": {"pure": 15.6, "with_defects": 13.4}, "with boundaries that limit free paths to 20 nm, at 300 K": {"pure": 12.7, "with_defects": 9.57}, "with boundaries that limit free paths to 100 nm, at 300 K": {"pure": 21.2, "with_defects": 14.6}, "with boundaries that limit free paths to 1000 nm, at 300 K": {"pure": 29.9, "with_defects": 20.6}}, "below_which_half_of_the_heat_is_carried_by_relaxation_times_at_300_K": {"frequency_THz": {"pure": 5.0}, "free_path_nm": {"pure": 49}}, "mean_scattering_rates_of_phonons_at_300_K_per_ns": {"2 THz": {"by_the_defects": 3.3, "by_their_bonds_alone": 2.9, "in_the_pure_crystal": 36}, "3 THz": {"by_the_defects": 17, "by_their_bonds_alone": 15, "in_the_pure_crystal": 81}, "4 THz": {"by_the_defects": 60, "by_their_bonds_alone": 47, "in_the_pure_crystal": 140}, "6 THz": {"by_the_defects": 290, "by_their_bonds_alone": 220, "in_the_pure_crystal": 280}, "8 THz": {"by_the_defects": 220, "by_their_bonds_alone": 220, "in_the_pure_crystal": 360}, "12 THz": {"by_the_defects": 250, "by_their_bonds_alone": 250, "in_the_pure_crystal": 380}}}, "lowest_resonance": {"frequency_THz": 6.0}, "the_guest's_neighbours": [{"to": "4 O", "distance_Å": 1.89, "stretching_constant_eV_per_Å2": 10.8}, {"to": "2 O", "distance_Å": 1.91, "stretching_constant_eV_per_Å2": 10.9}, {"to": "2 Al", "distance_Å": 2.26, "stretching_constant_eV_per_Å2": 9.9}], "principal_stiffnesses_against_moving_that_atom_alone_eV_per_Å2": {"Fe": [36.2, 37.2, 43.4]}}}, "agreement": "At 300 K, 1e20 of these defects per cm³ lower the mean conductivity by 28% in r²SCAN, 28% in HSE06 and 28% in PBEsol. So the methods agree closely on the added resistivity, whose largest value is 1.08 times the smallest. The lowest resonance is at 6.2 THz in r²SCAN, 6.2 THz in HSE06 and 6.0 THz in PBEsol.", "structure": {"host": {"cell_in_Å": {"r²SCAN": {"a": 4.754, "c": 12.98}, "HSE06": {"a": 4.751, "c": 12.973}, "PBEsol": {"a": 4.773, "c": 13.008}}, "sites_in_r²SCAN": [["Al", "12c", 0.0, 0.0, 0.1482], ["O", "18e", 0.3063, 0.0, 0.25]], "starting_structure": "a measured one from the Crystallography Open Database"}, "the_guest's_place_in_r²SCAN_as_fractions_of_the_cell": [0.0, 0.0, 0.0], "nearby_atoms_in_r²SCAN_in_Å_from_the_guest_with_x_along_a_and_y_in_the_plane_of_a_and_b": [["Fe", 0.0, 0.0, 0.0], ["O", 0.82, 1.34, 1.06], ["O", 0.75, -1.37, 1.06], ["O", -0.82, -1.34, -1.06], ["O", -0.75, 1.37, -1.06], ["O", 1.58, -0.04, -1.07], ["O", -1.58, 0.04, 1.07], ["Al", -0.01, 0.0, 2.26], ["Al", 0.01, 0.0, -2.26], ["Al", 2.44, 1.44, -0.25], ["Al", -0.02, 2.83, 0.25], ["Al", -2.47, 1.39, -0.24], ["Al", 2.47, -1.39, 0.24], ["Al", 0.02, -2.84, -0.25], ["Al", -2.44, -1.44, 0.25]]}, "notes": {"on all the methods": ["These values are for this defect alone, spread at random, with no clusters or precipitates. The higher concentrations may be far more than the crystal can dissolve.", "A charged defect comes with free carriers or with other defects that balance its charge, and their own scattering is left out, as is any heat that carriers conduct. For a shallow dopant, the free carriers can scatter more than the dopant does.", "The charge's pull on the ions is included only within the supercell. In 16 tests in r²SCAN, carrying it on to 11 Å by Coulomb's law typically raised the added resistivity by about 10% (from −4 to +21%), so it's probably a little low here, unless other charges screen that pull. The rates at the lowest frequencies typically rose by half, and at most nearly threefold, while some others fell. In 56 more tests it moved the lowest resonance by over 10% in about a tenth, and at most by a factor of two.", "Scattering by the defect's spin, or by its hopping between equivalent distortions, is left out.", "Spin–orbit coupling is left out.", "In r²SCAN, the added resistivity at 1e20 per cm³ changes by 0.25% without the finest mesh of wavevectors, by relaxation times, and by 0.16% if the second neighbours' own force constants come from the strain alone.", "One of the pure crystal's shear moduli can be found from its long waves in two ways, which elasticity requires to agree. As speeds of sound, they differ by 7% in r²SCAN, probably from errors in the supercell's most distant force constants. ", "The pure crystal's own force constants and scattering rates were calculated once beforehand, in 304 core-hours, which the runs below leave out.", "VASP prints its BRMIX warning once in a charged cell's first, rough run, since that starts from neutral atoms' density. That one is harmless."], "on PBEsol": ["Its highest filled level lies only 0.13 eV below the lowest empty one of that spin. The force constants are sensitive to that gap, and phonons may also scatter by exciting the electrons, which is left out."]}, "run_times": ["r²SCAN relaxation in VASP (81 atoms): 882 s on 16 vCPUs (AMD EPYC).", "r²SCAN force constants in VASP, 2 runs (81 atoms): 7,510 to 8,525 s each on 16 vCPUs (AMD EPYC).", "the change in the force constants, and the supercell's stability, 5 runs: 2 s each on 4 vCPUs (AMD EPYC, Intel Xeon).", "r²SCAN relaxation in VASP, 2 runs (161 atoms): 567 to 2,231 s each on 32 vCPUs (AMD EPYC).", "r²SCAN force constants in VASP, 11 runs (161 atoms): 1,278 to 6,469 s each on 32 vCPUs (AMD EPYC, Intel Xeon).", "the T-matrix, and the Boltzmann equation in phono3py, 3 runs: 256 to 331 s each on 16 vCPUs (AMD EPYC, Intel Xeon).", "the scattering's phase shifts, for any resonances, 3 runs: 89 to 153 s each on 16 vCPUs (AMD EPYC, Intel Xeon).", "HSE06 relaxation in VASP (81 atoms): 5,788 s on 16 vCPUs (AMD EPYC).", "HSE06 single point, with the orbitals' phases, in VASP (81 atoms): 3,400 s on 16 vCPUs (Intel Xeon).", "HSE06 force constants in VASP, 5 runs (81 atoms): 7,921 to 15,870 s each on 16 vCPUs (AMD EPYC, Intel Xeon).", "PBEsol relaxation in VASP (81 atoms): 294 s on 16 vCPUs (Intel Xeon).", "PBEsol force constants in VASP (81 atoms): 1,989 s on 16 vCPUs (Intel Xeon)."]}